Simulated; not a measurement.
{"formula": "MnSeO3", "space_group": "Pnma", "property": "altermagnetism and spin splitting", "method": {"name": "r²SCAN+U (U = 1.7 eV on Mn)", "program": "dft", "known_error": "Its classing of a given order agreed with a second analysis for all 137 antiferromagnets in our tests, and r²SCAN overstated the largest splitting by 40% in the one metal that we set against photoemission (Yang et al., arXiv:2405.12575)."}, "notes": ["A mean splitting is over a k-mesh with points where symmetry allows no splitting, which in our tests made it typically 5% too low, and can hide most of a small one.", "The remaining notes are on the crystal's structure and ground state.", "A real form can lie above another if it is made at high pressure or temperature. DFT can also misrank two forms, as r²SCAN puts rutile above anatase, and hcp Co above bcc.", "In our tests on oxides of divalent Mn or Ni, the gap in r²SCAN with a U was mostly too narrow, by up to 1.8 eV.", "r²SCAN+U can choose the wrong magnetic order, or give one to a crystal that really has none."], "structure": {"cell": {"a": 6.115, "b": 7.88, "c": 5.153}, "sites": [["Mn", "4a", 0, 0, 0], ["Se", "4c", 0.0258, 0.25, 0.4823], ["O", "4c", 0.077, 0.25, 0.8097], ["O", "8d", 0.1804, 0.0828, 0.3673]], "relaxed_in": "r²SCAN+U (U = 1.7 eV on Mn)", "starting_structure": "a calculated one from the Materials Project"}, "values": {"is_altermagnet": true, "largest_spin_moment_within_a_sphere_μB": 4.27, "wave_type": "d", "mean_splitting_in_the_top_1_eV_of_filled_states_eV": 0.011, "mean_splitting_in_the_bottom_1_eV_of_empty_states_eV": 0.036, "largest_splitting_in_those_filled_states_eV": 0.098, "is_clearly_below_other_sorts_of_order": true, "best_other_order_less_best_altermagnet_meV_per_magnetic_atom": 2.6}, "measured": ["Measured: ordered moment 4.64 μB (perovskite, for Mn, 2.6 K, neutron powder diffraction)."], "ground_state": {"method": "r²SCAN+U", "program": "dft", "energy_above_hull_meV_per_atom": 10, "magnetic_order": "antiferromagnetic"}, "notes_on_the_results": {"notes": ["In the calculated order, spins are opposed in all of the Mn–Mn pairs at 3.94 Å and in all at 4.00 Å. The real crystal's pattern can be another.", "It is an altermagnet, of d-wave type. No translation or inversion takes one spin's atoms to the other's, but a twofold screw rotation does. So the two spins' bands are split, with a sign that changes across two surfaces through Γ. Of the orders that were searched, the best that isn't an altermagnet lies 2.6 meV per Mn higher. That compares the best order of each sort on the structure and k-points of the search's rougher runs, and so leaves out what each gains by relaxing. An order that alternates from cell to cell is no altermagnet. For each of the 7 distinct ways to double the cell, the one that is most like this order was also run, with no atom moved from this order's own relaxed structure. The lowest of those, which alternates across the (010) planes, lies 2.6 meV per Mn higher. The energy that is given for the best other order counts the lowest of the doubled cells too.", "The splittings leave out spin–orbit coupling, and are between each band and the same band of the other spin at its k-point. The largest splitting found in the top 1 eV of the filled states is 0.098 eV, between −0.18 and −0.08 eV from the valence top, at a point near k = (0, 0.25, 0.17). Bands are paired in order of energy, which understates a splitting where they cross. Here k is in the reciprocal axes of the conventional cell.", "The remaining notes are on the crystal's structure and ground state.", "The crystal lies 10 meV per atom above another structure of this formula, a measured one (COD 7008301) in space group P2_1/c."]}, "run_times": {"this_property": ["r²SCAN+U single point, 8 runs (spin-polarised): from 16 s (20 atoms, 96 k-points) to 44 s (40 atoms, 48 k-points) on 16 vCPUs (AMD EPYC), summing to 4.3 min."]}}